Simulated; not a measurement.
{"formula": "YRhSi3", "space_group": "Cmmm", "property": "Bader charges", "method": {"name": "r²SCAN, with Bader's analysis of the density", "program": "our DFT code", "known_error": "In our tests on over 100 crystals, our DFT code's and VASP's mean charges of an element differed by 0.01 e in the median, and by about 0.3 e at most, in perchlorates, where our DFT code's match a calculation with all the electrons."}, "notes": ["Sites are numbered by element in the order of the structure's list, and are given only where an element's atoms differ by 0.05 e or more.", "A Bader charge is not an oxidation state: in a salt it's usually smaller, and in an alloy it also counts how the atoms share the space.", "Our own script averages the atoms' charges, and gives any maximum of the density on a bond between two like atoms of a non-metal or metalloid to those atoms.", "Electrons between the atoms, as in an electride, count as an atom's unless the density has a maximum there."], "caution": "The crystal's structure or ground state is in some doubt; see the notes after the results.", "structure": {"cell": {"a": 4.026, "b": 21.622, "c": 4.061}, "sites": [["Y", "4i", 0, 0.1707, 0], ["Rh", "4j", 0, 0.3905, 0.5], ["Si", "4i", 0, 0.4461, 0], ["Si", "4j", 0, 0.0539, 0.5], ["Si", "4j", 0, 0.2819, 0.5]], "relaxed_in": "r²SCAN", "starting_structure": "a calculated one from the Alexandria database"}, "values": {"mean_charges_e": {"Y": 1.73, "Rh": -1.77, "Si": 0.01}, "charges_of_unlike_sites_e": {"Si1": 0.36, "Si2": 0.4, "Si3": -0.72}, "mean_basin_volumes_Å3": {"Y": 15.0, "Rh": 21.7, "Si": 17.2}}, "ground_state": {"method": "r²SCAN", "program": "our DFT code", "energy_above_hull_meV_per_atom": 43, "magnetic_order": "none"}, "notes_on_the_results": {"notes": ["The remaining notes are on the crystal's structure and ground state.", "Another structure of this formula, one built by analogy with a form of TbRhSi₃, in space group I4mm, lies 29 meV per atom below the crystal."]}, "run_times": {"this_property": ["Our DFT code, r²SCAN single point with Bader charges (10 atoms, 560 k-points): 44 s on 4 vCPUs (Intel Xeon)."]}}